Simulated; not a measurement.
{"formula": "Hf3Ni4Ge4", "space_group": "Immm", "property": "Bader charges", "method": {"name": "r²SCAN, with Bader's analysis of the density", "program": "our DFT code", "known_error": "In our tests on over 100 crystals, our DFT code's and VASP's mean charges of an element differed by 0.01 e in the median, and by about 0.3 e at most, in perchlorates, where our DFT code's match a calculation with all the electrons."}, "notes": ["Sites are numbered by element in the order of the structure's list, and are given only where an element's atoms differ by 0.05 e or more.", "A Bader charge is not an oxidation state: in a salt it's usually smaller, and in an alloy it also counts how the atoms share the space.", "Our own script averages the atoms' charges, and gives any maximum of the density on a bond between two like atoms of a non-metal or metalloid to those atoms.", "Electrons between the atoms, as in an electride, count as an atom's unless the density has a maximum there.", "The values leave out spin–orbit coupling."], "structure": {"cell": {"a": 3.89, "b": 6.471, "c": 12.825}, "sites": [["Hf", "2a", 0, 0, 0], ["Hf", "4j", 0.5, 0, 0.3718], ["Ni", "8l", 0, 0.3001, 0.3228], ["Ge", "4h", 0, 0.2001, 0.5], ["Ge", "4i", 0, 0, 0.2132]], "relaxed_in": "r²SCAN", "starting_structure": "a calculated one from the Materials Project"}, "values": {"mean_charges_e": {"Hf": 1.64, "Ni": -0.44, "Ge": -0.79}, "charges_of_unlike_sites_e": {"Hf1": 1.59, "Hf2": 1.66, "Ge1": -1.11, "Ge2": -0.47}, "mean_basin_volumes_Å3": {"Hf": 13.7, "Ni": 12.8, "Ge": 17.3}}, "ground_state": {"method": "r²SCAN", "program": "our DFT code", "energy_above_hull_meV_per_atom": 17, "magnetic_order": "none"}, "run_times": {"this_property": ["Our DFT code, r²SCAN single point with Bader charges (11 atoms, 648 k-points): 23 s on 16 vCPUs (AMD EPYC)."]}}